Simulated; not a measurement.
{"material": "amorphous InGaZnO₄", "defect": "Na in place of Zn", "method": "These results are calculated by density functional theory, in the hybrid HSE06 unless a key names another functional. The film is modelled by 6 periodic cells, with no surface, which were chosen from 8 for a low energy and a wide gap. First the learned potential PET-MAD-S 1.6 quenched them from the melt at about 60 K/ps, with springs to keep hot anions from pairing. r²SCAN then aged each by keeping whichever of over 100 local disturbances lowered it, and r²SCAN+rVV10 relaxed it to zero stress. Plain r²SCAN then relaxed its atoms once more. Each site is a random Zn atom of a cell. The film only relaxes about the defect, and isn't melted or annealed with it, so an impurity that was there during growth may be bonded otherwise. Our plane-wave PAW DFT code relaxed each charge at fixed volume and spin, first in r²SCAN (500 eV) from distorted starts and from the neighbouring charges' structures, and then in HSE06 (450 eV) from the best of those, at the k-point (¼, ¼, ¼), with Γ too for the band edges. Spin–orbit coupling and zero-point motion are left out. Charged cells have Kumagai and Oba's correction, and vertical levels that of Gake et al., both in our own code, with the film's dielectric constants from perturbation theory in r²SCAN, at Γ in one to three of its cells.", "known_error": "In our tests, mostly on vacancies, H and main-group guests in oxides and nitrides, a site's thermodynamic level in HSE06 moved by 0.05 eV in VASP at the same structures (root mean square), by 0.2 in a cell four times as large, and by 0.2 with 60% more starts, which moved a mean of six sites by 0.1. Most hardly moved, and a few by 1 eV or more. Those starts moved HSE06's vertical levels by 0.4 eV, and formation energies in both HSE06 and r²SCAN by 0.2, apart from two sites in Si₃N₄. Where we compared them, HSE06's gaps of such cells lay from about 1.5 eV under measured ones (SiO₂ and AlN) to about 1 over (Nb₂O₅), so whether a level near an edge is in a real film's gap isn't settled.", "check_against_measurements": "In HSE06, eleven vertical levels in amorphous oxides were 0.9 eV from measured absorption, photoemission and detrapping energies (root mean square), which misses our bar of 0.6, though an absorption also has the attraction that these leave out. The error in a change was 1.2 eV, against 2.1 for predicting none. HSE06's thermodynamic levels in two silicate glasses failed against redox potentials in melts: under 80% of pairs were in order, and changes were worse than predicting none. A melt compensates each charge and these cells don't, and the errors follow the defect's charge, by about 1 eV for each unit.", "definitions": "A level is the Fermi level at which two relaxed charges are equal in energy, whatever barrier lies between them. A vertical level keeps the atoms of its first charge, and has no attraction between electron and hole. Each method's edges are its own highest filled and lowest empty levels of the same cell with nothing added. They can be tail states, and they and the film's own traps can lie on the miscoordinated atoms that a fast quench leaves. U is the level at which a charge gains an electron less that at which it loses one. It is given only at sites where every carrier is on or beside the defect, and the spin on the Na changes in both steps with no bond between anions made or broken, so its mean needn't be the difference of the mean levels. A carrier counts as spread if under about half of it lies in a sphere of 15 atoms' volume. So small a cell can't hold a shallow, hydrogen-like state. A state with no unpaired electron is spin-restricted. Each method has its own state of each charge, which is the lowest that it found, except that one with a spread carrier has to be 0.7 eV lower to count, and one with a carrier trapped elsewhere 0.5 eV. Charges that weren't tried can be lower, as the film itself can trap further carriers. A bond is any contact within 0.45 Å of the covalent radii's sum that no third atom bridges at over 80°. Formation energies have the Fermi level at the method's own valence edge, and exchange atoms with bcc Na and hcp Zn. They leave out what the glass itself gained, where undoing the defect shows a gain. If the Na held all the change, its formal valence would be the charge plus 2. An atom's spin or share is that in its Voronoi cell.", "charges_tried": ["0", "−1"], "site": "3 of 6", "place_angstrom": [6.44, 6.92, 8.48], "bonds_of_the_Zn_that_was_there_in_r2scan": "O at 1.97, O at 2.03, O at 2.04, O at 2.09, O at 2.19 Å", "the_host_cells_atoms_by_number_of_bonds_in_r2scan": {"Ga": {"4": 9, "5": 6}, "In": {"5": 5, "6": 10}, "O": {"3": 24, "4": 36}, "Zn": {"4": 10, "5": 5}}, "structure_before_relaxing_made_from_the_r2scan_host": {"lattice_angstrom": [[11.193, -0.262, -0.136], [-0.263, 10.803, -0.078], [-0.131, -0.079, 10.673]], "positions_angstrom": {"Ga1": [0.13, 7.38, 0.63], "Ga2": [2.57, 9.74, 6.59], "Ga3": [3.86, 1.04, 4.49], "Ga4": [5.54, 6.13, 0.78], "Ga5": [6.96, 1.76, 7.5], "Ga6": [9.32, 9.32, 11.38], "Ga7": [7.17, 3.53, 2.09], "Ga8": [4.3, 9.15, 3.38], "Ga9": [9.48, 0.46, 6.67], "Ga10": [1.56, 3.1, 3.45], "Ga11": [9.74, 8.74, 3.86], "Ga12": [3.21, 8.13, 0.65], "Ga13": [6.94, 7.1, 3.56], "Ga14": [5.36, 2.3, 10.32], "Ga15": [8.97, 8.47, 6.85], "In16": [2.09, 1.77, 6.79], "In17": [7.76, 2.2, 4.61], "In18": [4.68, 3.79, 7.03], "In19": [1.55, 6.71, 3.29], "In20": [4.29, 6.9, 5.77], "In21": [10.52, 3.91, 1.05], "In22": [4.56, 4.21, 3.6], "In23": [0.8, 10.43, 9.0], "In24": [10.08, 5.67, 8.34], "In25": [3.47, 1.12, 1.37], "In26": [7.38, 5.16, 6.05], "In27": [1.71, 4.87, 6.41], "In28": [4.36, 10.01, 8.98], "In29": [6.05, 9.75, 5.97], "In30": [10.47, 2.58, 8.89], "O31": [6.67, 5.79, 10.16], "O32": [5.87, 8.57, 9.52], "O33": [6.16, 5.68, 4.44], "O34": [0.9, 1.2, 2.87], "O35": [2.98, 0.22, 8.07], "O36": [9.38, 7.53, 10.98], "O37": [10.04, 7.03, 6.79], "O38": [8.85, 4.21, 4.88], "O39": [2.71, 8.86, 9.72], "O40": [5.22, -0.16, 4.45], "O41": [5.42, 5.82, 7.2], "O42": [2.51, 4.77, 2.8], "O43": [8.6, 4.72, 1.95], "O44": [3.66, 4.84, 5.39], "O45": [9.15, 9.92, 8.02], "O46": [8.77, 7.16, 3.83], "O47": [5.62, 4.69, 1.85], "O48": [3.22, 7.77, 4.12], "O49": [0.42, 6.83, 9.6], "O50": [-0.2, 3.56, 3.12], "O51": [3.35, 2.34, 3.22], "O52": [8.77, 1.85, 7.92], "O53": [-0.13, 6.12, 1.99], "O54": [9.45, 4.27, 9.84], "O55": [0.45, 5.91, 4.91], "O56": [8.03, 5.49, 7.95], "O57": [7.86, 10.2, 0.2], "O58": [9.86, 1.55, 5.19], "O59": [4.2, 8.91, 6.79], "O60": [9.37, 9.59, 5.44], "O61": [5.9, 2.95, 8.68], "O62": [3.92, 3.08, 0.32], "O63": [7.15, 2.77, 0.35], "O64": [11.04, 4.04, 7.35], "O65": [5.83, 8.32, 4.36], "O66": [7.58, 0.6, 5.98], "O67": [0.3, 1.29, 7.91], "O68": [6.65, 3.17, 6.26], "O69": [9.58, 9.92, 2.47], "O70": [3.78, 6.37, 0.36], "O71": [10.19, 1.86, 0.18], "O72": [6.25, 0.13, 8.1], "O73": [2.97, 10.47, 2.74], "O74": [1.63, 8.0, 1.54], "O75": [8.46, 1.89, 2.61], "O76": [1.28, 3.08, 5.32], "O77": [-0.26, 9.97, 10.75], "O78": [1.03, 9.05, 7.35], "O79": [1.89, 1.07, 10.51], "O80": [2.33, 6.77, 6.89], "O81": [4.07, 2.02, 6.03], "O82": [2.71, 3.54, 7.93], "O83": [0.37, 8.59, 4.12], "O84": [4.63, 8.82, 1.57], "O85": [7.16, 8.22, 7.02], "O86": [6.14, 2.79, 3.45], "O87": [6.78, 7.31, 1.72], "O88": [5.08, 0.62, 0.07], "O89": [1.14, 3.99, 0.0], "O90": [2.34, 0.1, 5.33], "Zn91": [9.83, 5.36, 3.58], "Zn92": [2.28, 2.82, 9.67], "Zn93": [7.39, 9.79, 8.87], "Zn94": [10.49, 3.36, 5.53], "Zn95": [0.44, 1.03, 1.0], "Zn96": [2.74, 4.76, 0.84], "Zn97": [8.29, 6.26, 0.84], "Zn98": [6.34, 9.05, 0.74], "Zn99": [7.48, 4.16, 9.4], "Zn100": [1.2, 10.24, 3.52], "Zn101": [8.39, 1.27, 0.77], "Zn102": [10.22, 1.29, 3.25], "Zn103": [0.48, 7.66, 5.94], "Zn104": [1.86, 7.53, 8.55], "Na105": [6.44, 6.92, 8.48]}}, "gap_in_hse06_ev": 2.7, "gap_in_r2scan_ev": 1.5, "levels": [{"charges": "0/−1", "above_valence_edge_in_hse06_ev": 0.77, "below_conduction_edge_in_hse06_ev": 1.93, "above_valence_edge_in_r2scan_ev": 0.05, "notes_on_hse06": ["Here the spin changes on the atoms beside the Na, and hardly on the Na itself."]}], "vertical_levels": [{"from_charge": "0", "to_charge": "−1", "above_valence_edge_in_hse06_ev": 2.22, "below_conduction_edge_in_hse06_ev": 0.48}], "states_in_hse06": [{"charge": "0", "unpaired_electrons": 1, "carriers": "on or beside the defect", "lowest_of_the_charges_tried_at_fermi_levels": "below 0.77 eV", "formation_energy_in_r2scan_ev": 1.82, "bonds_of_the_added_Na": "O at 2.19, O at 2.19, O at 2.23, O at 2.25, O at 2.37 Å", "atoms_with_most_spin": [{"atom": "O41", "spin": 0.61, "from_the_added_atom_angstrom": 2.2, "bonds": "In at 2.13, In at 2.15, Na at 2.25, In at 2.41 Å"}, {"atom": "O44", "spin": 0.37, "from_the_added_atom_angstrom": 4.5, "bonds": "In at 2.14, In at 2.21, In at 2.24, In at 2.29 Å"}], "other_minima": [{"uncorrected_energy_over_this_in_hse06_ev": 0.27, "unpaired_electrons": 1}], "unpaired_electrons_tried_in_either_method": [1], "starts": {"HSE06": 4, "r²SCAN": 8}, "largest_force_ev_per_angstrom": 0.019, "relaxed_positions_of_atoms_that_moved_over_0.15_angstrom": {"In18": [4.65, 3.59, 7.06], "O31": [6.75, 5.72, 10.27], "O32": [5.82, 8.74, 9.58], "O41": [5.26, 5.63, 7.02], "O56": [8.01, 5.32, 7.88], "O65": [5.7, 8.24, 4.36], "O85": [7.1, 8.16, 6.77]}}, {"charge": "−1", "unpaired_electrons": 0, "lowest_of_the_charges_tried_at_fermi_levels": "above 0.77 eV", "formation_energy_in_r2scan_ev": 1.87, "correction_included_in_hse06_ev": 0.22, "bonds_of_the_added_Na": "O at 2.15, O at 2.18, O at 2.19, O at 2.27, O at 2.39 Å", "unpaired_electrons_tried_in_either_method": [0], "starts": {"HSE06": 1, "r²SCAN": 8}, "largest_force_ev_per_angstrom": 0.017, "relaxed_positions_of_atoms_that_moved_over_0.15_angstrom": {"Ga9": [9.34, 0.39, 6.59], "O31": [6.74, 5.67, 10.25], "O32": [5.86, 8.74, 9.58], "O33": [6.06, 5.86, 4.45], "O40": [5.05, -0.17, 4.59], "O41": [5.37, 5.66, 7.14], "O45": [8.98, 9.87, 7.93], "O56": [8.11, 5.33, 7.87], "O65": [6.06, 8.65, 4.02], "O67": [0.37, 1.3, 8.04], "O85": [7.14, 8.05, 6.63]}}]}